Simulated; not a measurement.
{"formula": "LaInS3", "space_group": "Pnma", "property": "point defect", "of": {"defect": "Ho on La's site"}, "method": {"name": "HSE06 supercell at one k-point, with the atoms held where r²SCAN left them after a search in PBEsol, and corrected for its size, with the 4f electrons of Ho held in the core, as many as Ho³⁺ has", "program": "VASP 6.6.1, with our DFT code for the band gap and the permittivities, and pydefect 0.10.1 for the correction", "known_error": "This sort of defect wasn't checked systematically, but donors' levels deeper than 0.1 eV were 0.3 eV from measured ones on average, and anion vacancies' 0.5 eV; any level at which the 4f shell of Ho gains or loses an electron is missing, and so is any charge that needs one."}, "notes": ["Charges from +2 to −2 were calculated, in a supercell of 80 atoms whose images lie 11.4 Å apart. There, at one mean-value k-point, away from Γ, VASP relaxed 16 defect structures with PBEsol, and then, with r²SCAN, the best at each charge that the defect held. A relaxation stops, often at its first step in the second functional, once it is predicted to gain under 4 meV more in the first or 8 meV in the second, and that gain is counted. One that runs out of steps may have up to 50 meV left. The size correction (after Kumagai and Oba) uses a static permittivity of 24 to 25 by axis.", "An electron that might trap itself beside it wasn't sought. This Ho has no valence electron left to give once the defect's charge is 0, so at +2 the further holes are on the host's atoms. Only the nearest neighbours are listed, so longer bonds may be left out.", "The remaining notes are on the crystal's structure and ground state.", "The gap in r²SCAN is typically 20 to 30% too narrow, by our tests."], "caution": "Some of these results are doubtful; see the notes after them.", "structure": {"cell": {"a": 8.061, "b": 4.034, "c": 13.656}, "sites": [["La", "4c", 0.0942, 0.25, 0.1692], ["In", "4c", 0.3387, 0.25, 0.9414], ["S", "4c", 0.1824, 0.25, 0.783], ["S", "4c", 0.3491, 0.25, 0.5118], ["S", "4c", 0.4756, 0.25, 0.1151]], "relaxed_in": "r²SCAN", "starting_structure": "a calculated one from the Open Quantum Materials Database"}, "values": {"host_band_gap_eV": 1.79, "stable_charges": [2, 0], "transition_levels": [{"charges": "+2/0", "above_valence_band_eV": 0.73, "below_conduction_band_eV": 1.06}]}, "ground_state": {"method": "r²SCAN", "program": "our DFT code", "energy_above_hull_meV_per_atom": 20, "magnetic_order": "none"}, "notes_on_the_results": {"notes": ["VASP then ran HSE06 on four of the defect's structures and on the perfect cell, with the atoms held. Those are the states that were stable in r²SCAN or might become so, and the hybrid hasn't tested any other charge. The valence-band top is the perfect cell's highest level, moved by r²SCAN's step from its k-point to the true top, and the gap of 1.8 eV is HSE06's by our DFT code.", "As the Fermi level rises through the gap, the defect's charge goes from +2 to 0. (+2/0) lies 0.73 eV above the valence-band top and 1.06 eV below the conduction-band bottom. It takes more than one electron at once (negative U), and there the charge +1 lies 0.47 eV higher. No negative state was found to be stable in the gap.", "Counting from the valence-band top, the study from r²SCAN's energies, in the same gap, has (+2/0) at 0.64 eV.", "At a charge of 0, it has 9 S at 2.91 to 3.16 Å, where La had 9 S at 2.98 to 3.17 Å. At a charge of +2, it has 8 S at 2.74 to 3.25 Å, where La had 9 S at 2.98 to 3.17 Å (of which 1 S is now 3.43 Å away), and lies 0.4 Å off the site, and one S atom has moved 0.8 Å towards the defect's site, and two S have formed a bond of 2.07 Å.", "The 4f electrons of Ho are held in the core, so any band edge, level or trapping that they would bring is left out. Much of the conduction-band bottom lies on La, whose 4f levels r²SCAN misplaces, so the defect's levels are less sure than usual."]}, "run_times": {"this_property": ["Our DFT code, r²SCAN single point (20 atoms, 24 k-points): 8 s on 4 vCPUs (AMD EPYC 9R45).", "Our DFT code, HSE06 single point with band energies (20 atoms, 32 k-points, bands at 2 k-points): 3.7 min on 32 vCPUs (Intel Xeon).", "Our DFT code, r²SCAN single point with band energies (20 atoms, 48 k-points, bands at 4 k-points): 32 s on 4 vCPUs (Intel Xeon Platinum 8488C).", "Our DFT code, r²SCAN DFPT Γ-point phonons, permittivity and Born charges with their ground state (20 atoms, 36 k-points, further k-points of its own for the field's response): 98 s on 16 vCPUs (AMD EPYC).", "pydefect, finite-size charge corrections, 24 runs: 2 to 6 s each on 4 vCPUs, summing to 69 s.", "Its runs, timed or not, include those on the perfect crystal, and the semilocal search for the defect's structures."]}}